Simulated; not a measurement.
{"formula": "MoO3", "space_group": "P2_1/c", "property": "a calculation that gave no result", "of": {"calculation": "a search for hops in a learned potential", "settings": {"ion": "O", "by": "interstitial"}}, "method": {"name": "a search for hops in a learned potential, for the crystal as relaxed in r²SCAN", "program": "UPET 0.3.1, and the DFT code"}, "notes": ["The remaining notes are on the crystal's structure and ground state.", "The gap in r²SCAN is typically 20 to 30% too narrow, by our tests."], "structure": {"cell": {"a": 7.192, "b": 7.62, "c": 10.526, "beta": 131.97}, "sites": [["Mo", "4e", 0.0389, 0.0436, 0.2871], ["Mo", "4e", 0.4589, 0.5349, 0.7083], ["O", "4e", 0.0221, 0.239, 0.7294], ["O", "4e", 0.2073, 0.0139, 0.9976], ["O", "4e", 0.2136, 0.0538, 0.5039], ["O", "4e", 0.284, 0.5351, 0.2835], ["O", "4e", 0.2864, 0.5357, 0.7883], ["O", "4e", 0.4894, 0.739, 0.2071]], "relaxed_in": "r²SCAN", "starting_structure": "a calculated one from the Materials Project"}, "ground_state": {"method": "r²SCAN", "program": "dft", "energy_above_hull_meV_per_atom": 0, "magnetic_order": "none"}, "notes_on_the_results": {"notes": ["No barrier is given for interstitial O, since the search in the learned potential failed to reach the saddle of a hop that may decide the barrier, and a second search, in PET-OMat, gave no sound path either. So DFT had no sound path to calculate. The search ran in the learned potential PET-MAD, in a supercell of 64 atoms that repeats every 10.5 Å, with the crystal's lattice held. The interstitial and its saddles were then relaxed again in a cell of 320 atoms (15.7 Å), whose energies are given. The potential has no notion of charge. The interstitial can rest in several forms. Form A is at (0.49, 0.29, 0.39), with 1 Mo at 1.89 Å and 1 O at 1.43 Å. Form B, which is 0.05 eV higher, is at (0.03, 0.13, 0.45), with 1 Mo at 1.88 Å and 1 O at 1.43 Å. Form C, which is 0.02 eV higher, is at (0.21, 0.12, 0.05), with 1 Mo at 1.91 Å and 1 O at 1.44 Å. Form D, which is 0.19 eV higher, is a pair of O atoms 2.38 Å apart that share one O3 site. Form E, which is 0.25 eV higher, is a pair of O atoms 2.40 Å apart that share one O6 site. Form F, which is 0.35 eV higher, is at (0.04, 0.80, 0.40), with 1 Mo at 1.88 Å and 1 O at 1.43 Å. Form G, which is 0.16 eV higher, is at (0.89, 0.38, 0.05), with 1 Mo at 1.90 Å and 1 O at 1.44 Å. Form H, which is 0.13 eV higher, is at (0.11, 0.20, 0.19), with 1 Mo at 1.87 Å and 1 O at 1.42 Å. Energies are counted from the interstitial's lowest form. The interstitial's lowest hops are one from form B to form G, in which 2 atoms move together, by 1.40 and 1.16 Å, with its saddle at 0.20 eV; one from form C to form E, in which 3 atoms move together, by 1.52, 0.97 and 0.84 Å, at 0.31 eV; one from form D to form F, in which 3 atoms move together, by 1.47, 1.14 and 0.76 Å, at 0.35 eV; one from form H to form D, in which 3 atoms move together, by 1.47, 1.08 and 0.76 Å, at 0.47 eV; one from form G to form D, in which 3 atoms move together, by 1.74, 1.47 and 0.76 Å, at 1.52 eV in the smaller cell. A saddle that is given only for the smaller cell couldn't be followed into the larger. Of 80 candidate hops, 8 were followed to a saddle. As the potential relaxes them, without DFT, the hops that it followed to a saddle cross the crystal along b at 1.58 eV, which is at best an upper limit. That figure doesn't count as a value. Halfway along, and roughly relaxed by the potential in the smaller cell, 2 hops whose saddles weren't reached lie at 0.17 eV and 0.22 eV. The search broke down there, so that is no result. Their bands had their highest images at 11.58 eV and 7.59 eV when given up, which is no result either. The search was then repeated with PET-OMat as the potential. As the potential relaxes them, without DFT, the hops that it followed to a saddle cross the crystal along b at 1.84 eV, which is at best an upper limit. That figure doesn't count as a value. Halfway along, and roughly relaxed by the potential in the smaller cell, one hop whose saddle wasn't reached lies at 0.34 eV. The search broke down there, so that is no result. Its band had its highest image at 6.23 eV when given up, which is no result either. Every barrier, place, length and energy here, but the perfect crystal's, comes from structures that the learned potential relaxed and DFT didn't. Fixed settings of the search for hops, unless a run says otherwise: BFGS relaxes the defect's forms to 0.015 eV/Å or for 150 steps, whichever comes first. Each hop is first relaxed halfway along, in up to 5 of the roomiest ways past the atoms in between. Only hops that may bear on a barrier, and a few more, get a band, by one of those ways. Another way gets one only if its middle lies below that band's top, so a lower way can be missed. A band starts with 5 to 9 images between its ends, and has springs of 1 eV/Å² and the improved tangent. FIRE moves it to 0.3 eV/Å or for 25 steps, and then, with its top image climbing and looser limits for the others, to 0.04 eV/Å or for 80 steps. A band that passes a resting place is split there. A top image that hasn't settled is then moved on its own, by BFGS. A hop is given up if its ends relax to other places, if over 0.12 eV/Å is left on its top image, or if an atom jumps over 2.2 Å between images. In a larger cell BFGS relaxes each form and saddle to 0.01 eV/Å or for 110 steps, with a saddle kept from moving along its band. Any band still running 120 minutes into the search is stopped, and so is any relaxation at 180 minutes. Within one search, any second potential only recalculates the energies, with no atom moved, and its figures aren't given here."]}, "run_times": {"this_calculation": ["The learned potential PET-MAD, relaxations and nudged elastic bands for an interstitial's hops, then single points of the smaller cell in PET-OMat (65 atoms, at least 8 paths, minima and saddles relaxed again with 321 atoms): 84 min on 16 vCPUs (Intel Xeon).", "The learned potential PET-OMat, relaxations and nudged elastic bands for an interstitial's hops, then single points of the smaller cell in PET-MAD (65 atoms, at least 14 paths, minima and saddles relaxed again with 321 atoms): 74 min on 16 vCPUs (AMD EPYC).", "Together these used 42 vCPU-hours."]}}